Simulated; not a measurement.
{"formula": "GaSnF5", "space_group": "Immm", "property": "effective masses", "method": {"name": "r²SCAN without spin–orbit coupling or phonons, as the bare bands' conductivity masses, averaged over each edge's carriers at 300 K", "program": "The DFT code and BoltzTraP2 26.3.1", "known_error": "In our tests against HSE06 with spin–orbit coupling, r²SCAN's mean masses were 8% off for the electrons of 12 semiconductors and 13% off for the holes of nine, which were mostly too light."}, "notes": ["A carrier's mass is the harmonic mean over directions.", "The distance to the next band is the least at one k-point, among the states within 0.1 eV of the edge.", "Spin–orbit coupling on its heavy atoms can change the masses markedly.", "Coordinates of k are in the reciprocal axes of the conventional cell.", "The remaining notes are on the crystal's structure and ground state.", "The gap of a halide in r²SCAN is typically 25 to 35% too narrow, by our tests."], "caution": "The crystal's structure or ground state is in some doubt; see the notes after the results.", "values": {"electron_mass_mₑ": 0.65, "electron_masses_by_direction_mₑ": {"along b": 0.55, "along a": 0.58, "along c": 0.91}, "electron_density_of_states_mass_mₑ": 1.0, "effective_density_of_conduction_states_at_300_K_per_cm3": 2.6e+19, "conduction_bottom_at": "zone-boundary point k = (0, 0.5, 0.5)", "distance_to_the_next_conduction_band_eV": 1.73, "hole_mass_mₑ": 2.1, "hole_masses_by_direction_mₑ": {"along a": 0.95, "along c": 3.2, "along b": 12}, "hole_density_of_states_mass_mₑ": 5.0, "effective_density_of_valence_states_at_300_K_per_cm3": 2.8e+20, "valence_top_at": "zone-boundary point k = (0.5, 0.5, 0)", "distance_to_the_next_valence_band_eV": 2.55}, "structure": {"cell": {"a": 3.898, "b": 6.781, "c": 8.317}, "sites": [["Ga", "2a", 0, 0, 0], ["Sn", "2c", 0.5, 0.5, 0], ["F", "2b", 0, 0.5, 0.5], ["F", "4g", 0, 0.2814, 0], ["F", "4i", 0, 0, 0.2223]], "relaxed_in": "r²SCAN", "starting_structure": "a calculated one from the Alexandria database"}, "ground_state": {"method": "r²SCAN", "program": "dft", "energy_above_hull_meV_per_atom": 73, "magnetic_order": "none"}, "notes_on_the_results": {"notes": ["The remaining notes are on the crystal's structure and ground state.", "Another structure of this formula, one from Alexandria in space group C2/c, lies 52 meV per atom below the crystal."]}, "run_times": {"this_property": ["r²SCAN single point with band energies, 3 runs (7 atoms, 96 k-points): from 9 s (bands at 98 k-points) to 13 s (bands at 280 k-points) on 4 vCPUs (AMD EPYC), summing to 33 s.", "r²SCAN single point with band energies, 2 runs (7 atoms, 96 k-points, bands at 320 k-points): 5 to 6 s each on 16 vCPUs (AMD EPYC).", "BoltzTraP2, band interpolation and Boltzmann transport (7 atoms, 2 bands, 601 irreducible k-points): 9 s on 4 vCPUs (AMD EPYC).", "Together these used 5.7 vCPU-minutes."]}}